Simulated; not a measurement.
{"formula": "NaEu2Se3", "space_group": "Immm", "property": "plasma frequency and Fermi velocity", "method": {"name": "r²SCAN+rVV10", "program": "The DFT code and BoltzTraP2 26.3.1", "known_error": "In our tests on 28 metals, its plasma frequencies missed the measured ones by 13% in the median and were mostly too high, most of all in the magnets Fe and FeSn, at 1.7 and 2.6 times the measured."}, "notes": ["BoltzTraP2 interpolated the bands from 578 irreducible k-points. The sums over the Fermi surface are at 300 K, without spin–orbit coupling. The plasma frequency is Drude's, unscreened. All electrons are taken to have one mean free path λ, which isn't calculated. Correlations that make electrons heavier are left out.", "These are the figures of the magnetic order that is given, and can change much with that order.", "The remaining notes are on the crystal's structure and ground state.", "r²SCAN can make the volume of a compound of divalent Eu 5% too small."], "caution": "Some of these results are doubtful; see the notes after them.", "values": {"plasma_frequency_eV": 1.0, "rms_fermi_velocity_1e5_m_per_s": 0.91, "resistivity_times_mean_free_path_1e-16_ohm_m2": 53.7, "lowest_plasma_frequency_eV": 0.74, "highest_plasma_frequency_eV": 1.16, "resistivity_times_mean_free_path_along_best_axis_1e-16_ohm_m2": 41.6, "resistivity_times_mean_free_path_along_worst_axis_1e-16_ohm_m2": 81.1, "spin_polarisation_of_current_percent": 100}, "structure": {"cell": {"a": 4.264, "b": 5.967, "c": 12.725}, "sites": [["Na", "2a", 0, 0, 0], ["Eu", "4i", 0, 0, 0.3355], ["Se", "2d", 0.5, 0, 0.5], ["Se", "4j", 0.5, 0, 0.174]], "relaxed_in": "r²SCAN+rVV10", "starting_structure": "a calculated one, made by putting other elements into a structure from the Materials Project or the Crystallography Open Database and relaxing it with the learned potential PET-OMat"}, "ground_state": {"method": "r²SCAN+rVV10", "program": "dft", "energy_above_hull_meV_per_atom": 0, "magnetic_order": "ferromagnetic"}, "notes_on_the_results": {"notes": ["The plasma frequency is 1.16 eV along b, 1.07 along a and 0.74 along c, with a root mean square of 1.00.", "The resistivity times λ is 41.6 × 10⁻¹⁶ Ω m² along b, 51.3 along a and 81.1 along c, with a harmonic mean of 53.7.", "The mean plasma frequency is 1.00 eV for the majority spin and 0.00 eV for the minority spin, which add in squares. In these sums the two spins have 1.26 and 0.00 states per eV and atom. With one relaxation time, the current's spin polarisation is 100%, in favour of the majority spin.", "r²SCAN+rVV10 puts europium's filled 4f states too high, so the real crystal may be a semiconductor, with no Fermi surface.", "The remaining notes are on the crystal's structure and ground state.", "r²SCAN puts europium's filled 4f states too high, which often closes a gap, and then makes its magnetic order unreliable. In that functional the crystal's electrons nearly fill whole bands, so the real one may well be a semiconductor.", "r²SCAN+rVV10 can choose the wrong magnetic order in a metal."]}, "run_times": {"this_property": ["r²SCAN+rVV10 single point with band energies, 5 runs (6 atoms, 576 k-points, spin-polarised): from 15 s (bands at 93 k-points) to 28 s (bands at 320 k-points) on 16 vCPUs, summing to 1.7 min.", "BoltzTraP2, band interpolation and Boltzmann transport, 3 runs (6 atoms, 10 bands): from 5 s (93 irreducible k-points) to 6 s (578 irreducible k-points) on 4 vCPUs (Intel Xeon), summing to 16 s.", "Together these used 29 vCPU-minutes."]}}